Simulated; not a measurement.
{"formula": "Zr5Cu4Zn", "space_group": "P4/mmm", "property": "relaxed structure and formation energy", "method": {"name": "r²SCAN", "program": "dft", "known_error": "On alloys and other crystals with few anions or none in our tests, it missed measured formation enthalpies by 0.05 eV per atom and volumes by 1.5% on average. Its competing phases and elements may have used any of our builds. Put on one zero, their energies agreed within 0.13 meV per atom in nine of ten, but about one magnetic run in fifty ended in another state."}, "notes": ["A learned potential took the relaxation's first steps, and DFT finished it. No distortion of lower symmetry was looked for, except any that an order of spins or orbitals brings, so the crystal may be unstable against one.", "The hull is built from a list of measured and predicted phases of these elements, in the same method. Most of those were relaxed by a learned potential and then loosely by DFT, which in a few left the potential's cell as it was.", "In our tests the cohesive energies of 22 transition metals missed by 0.4 eV per atom on average, and a compound carries its elements' errors in proportion.", "The states at the Fermi level are averaged over about 0.1 eV.", "A label such as Zr1 counts that element's sites, in the structure's order.", "The formation energy is relative to ω-Zr (lower in r²SCAN than its usual form), fcc Cu and hcp Zn.", "Our list of phases has no other structure of this formula, so none was compared.", "r²SCAN can give a metal moments that are too large, or that the real one lacks, and can choose the wrong order."], "caution": "Some of these results are doubtful; see the notes after them.", "structure": {"cell": {"a": 3.265, "c": 16.454}, "sites": [["Zr", "1a", 0, 0, 0], ["Zr", "2g", 0, 0, 0.1983], ["Zr", "2g", 0, 0, 0.3961], ["Cu", "2h", 0.5, 0.5, 0.0975], ["Cu", "2h", 0.5, 0.5, 0.2999], ["Zn", "1d", 0.5, 0.5, 0.5]], "relaxed_in": "r²SCAN", "before_relaxation": {"source": "a calculated one from the Alexandria database", "space_group": "P4/mmm", "cell": {"a": 3.261, "c": 16.732}, "sites": [["Zr", "1a", 0, 0, 0], ["Zr", "2g", 0, 0, 0.1978], ["Zr", "2g", 0, 0, 0.3964], ["Cu", "2h", 0.5, 0.5, 0.0991], ["Cu", "2h", 0.5, 0.5, 0.2976], ["Zn", "1d", 0.5, 0.5, 0.5]]}}, "values": {"formation_energy_eV_per_atom": -0.152, "energy_above_hull_meV_per_atom": 44, "cohesive_energy_eV_per_atom": 4.7, "band_gap_eV": 0.0, "states_at_fermi_level_per_eV_per_atom": 0.6, "unenhanced_sommerfeld_coefficient_mJ_per_K2_per_mol_of_atoms": 1.41, "density_g_per_cm3": 7.34, "volume_Å3_per_atom": 17.54, "magnetic_order": "ferromagnetic", "kind_of_order_is_decided_in_this_method": false, "net_moment_μB_per_formula_unit": 2.92, "dimensions_of_bonding": 3, "is_polar": false, "nearest_neighbours_Å": {"Zr–Cu": 2.8, "Zr–Zn": 2.87}, "neighbours": {"Zr1": "8 Cu at 2.81 Å and 6 Zr (2 at 3.26 and 4 at 3.27 Å)", "Zr2": "8 Cu (4 at 2.84 and 4 at 2.85 Å) and 6 Zr (1 at 3.25, 1 at 3.26 and 4 at 3.27 Å)", "Zr3": "4 Cu at 2.80 Å, 4 Zn at 2.87 Å and 6 Zr (1 at 3.25, 4 at 3.27 and 1 at 3.42 Å)", "Cu1": "8 Zr (4 at 2.81 and 4 at 2.84 Å) and 6 Cu (1 at 3.21, 4 at 3.27 and 1 at 3.33 Å)", "Cu2": "8 Zr (4 at 2.80 and 4 at 2.85 Å), 5 Cu (4 at 3.27 and 1 at 3.33 Å) and 1 Zn at 3.29 Å", "Zn": "8 Zr at 2.87 Å, 4 Zn at 3.27 Å and 2 Cu at 3.29 Å"}, "lowest_mixture_of_other_formulas": [{"formula": "Zr7Cu10", "space_group": "Cmce", "share_of_atoms": 0.523, "formation_energy_eV_per_atom": -0.183, "structure_is_from": "the Materials Project"}, {"formula": "Zr2Cu", "space_group": "I4/mmm", "share_of_atoms": 0.277, "formation_energy_eV_per_atom": -0.128, "structure_is_from": "the Materials Project"}, {"formula": "ZrZn", "space_group": "Pm-3m", "share_of_atoms": 0.2, "formation_energy_eV_per_atom": -0.322, "structure_is_from": "the Materials Project"}], "energy_above_that_mixture_meV_per_atom": 44}, "notes_on_the_results": {"notes": ["The magnetic order is undecided, since the lowest states are too close to rank with confidence."]}, "run_times": {"relaxation_and_ground_state": ["The learned potential PET-MAD, first guess at the structure, which DFT may not use (10 atoms): 11 s on 4 vCPUs (AMD EPYC).", "r²SCAN single point, 6 runs (10 atoms): from 12 s (256 k-points, light settings) to 36 s (484 k-points, spin-polarised) on 4 vCPUs (AMD EPYC), summing to 2.4 min.", "r²SCAN single point, 8 runs (spin-polarised): from 17 s (20 atoms, 128 k-points, light settings) to 52 s (40 atoms, 64 k-points, light settings) on 16 vCPUs (AMD EPYC), summing to 4.1 min.", "r²SCAN relaxation, 2 runs (10 atoms, spin-polarised): 13 s (256 k-points, 3 steps) and 23 s (288 k-points, 6 steps) on 16 vCPUs (AMD EPYC).", "r²SCAN single point, 4 runs (20 atoms, 128 k-points, spin-polarised, light settings): 46 s to 1.8 min each on 16 vCPUs (AMD EPYC), summing to 4.2 min.", "r²SCAN single point with band energies (10 atoms, 484 k-points, bands at 141 k-points, spin-polarised): 25 s on 16 vCPUs (AMD EPYC).", "Together these used 2.7 vCPU-hours."]}}